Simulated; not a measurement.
{"formula": "Ba2AgAlS4", "space_group": "P2_1/c", "property": "spin–orbit splittings at the band edges", "method": {"name": "r²SCAN with spin–orbit coupling", "program": "dft", "known_error": "In our tests on 11 semiconductors with no atom heavier than tellurium, r²SCAN's split-off energies were typically 5% under the measured ones (in Carrier and Wei, arXiv:cond-mat/0403409), while its gaps are usually too narrow, and its spin splittings have had only one test against measurement (Sakano et al., arXiv:1205.3005)."}, "notes": ["The bands, and so the gap, were made self-consistent with spin–orbit coupling, with no atom moved.", "The crystal has an inversion, which with time reversal keeps every level twofold, so no band's spins are split.", "The remaining notes are on the crystal's structure and ground state.", "r²SCAN+rVV10 puts Cu's and Ag's filled d levels too high, so such a compound's gap is typically 0.6 to 1.1 eV too narrow, and can close."], "values": {"r²SCAN_gap_without_the_coupling_eV": 2.45, "r²SCAN_gap_with_the_coupling_eV": 2.44, "valence_top_at": "Γ", "conduction_bottom_at": "Γ", "valence_spin_splitting_meV": 0, "valence_spin_splitting_coefficient_α_eV_Å": 0, "conduction_spin_splitting_meV": 0, "conduction_spin_splitting_coefficient_α_eV_Å": 0}, "structure": {"cell": {"a": 8.248, "b": 7.039, "c": 14.563, "beta": 106.54}, "sites": [["Ag", "4e", 0.1877, 0.2322, 0.1246], ["Ba", "4e", 0.0612, 0.2186, 0.3765], ["Ba", "4e", 0.4422, 0.715, 0.1363], ["Al", "4e", 0.3048, 0.7357, 0.3645], ["S", "4e", 0.1247, 0.7432, 0.9569], ["S", "4e", 0.2444, 0.5304, 0.755], ["S", "4e", 0.2525, 0.018, 0.7686], ["S", "4e", 0.4216, 0.2423, 0.5467]], "relaxed_in": "r²SCAN+rVV10", "starting_structure": "a guess, made by putting other elements into another crystal's structure, and relaxing or resizing it with learned potentials"}, "ground_state": {"method": "r²SCAN+rVV10", "program": "dft", "energy_above_hull_meV_per_atom": 0, "magnetic_order": "none"}, "notes_on_the_results": {"notes": ["Without the coupling, neither edge is a threefold level that lies clear of the other bands, so no split-off energy is given."]}, "run_times": {"this_property": ["r²SCAN single point (32 atoms, 12 k-points): 20 s on 4 vCPUs (AMD EPYC).", "r²SCAN single point (32 atoms, 48 k-points): 18 s on 16 vCPUs (AMD EPYC).", "r²SCAN single point with band energies, 2 runs (32 atoms, 12 k-points): 7 s (bands at 5 k-points) and 42 s (bands at 59 k-points) on 16 vCPUs.", "r²SCAN+SOC single point with band energies (32 atoms, 12 k-points, with a search for the band edges over many further k-points): 39 s on 16 vCPUs (AMD EPYC).", "Together these used 30 vCPU-minutes."]}}